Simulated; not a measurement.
{"formula": "Sr3Ni4Ga4", "space_group": "I-43m", "property": "plasma frequency and Fermi velocity", "method": {"name": "r²SCAN", "program": "The DFT code and BoltzTraP2 26.3.1", "known_error": "In our tests on 28 metals, its plasma frequencies missed the measured ones by 13% in the median and were mostly too high, most of all in the magnets Fe and FeSn, at 1.7 and 2.6 times the measured."}, "notes": ["BoltzTraP2 interpolated the bands from 256 irreducible k-points. The sums over the Fermi surface are at 300 K, without spin–orbit coupling. The plasma frequency is Drude's, unscreened. All electrons are taken to have one mean free path λ, which isn't calculated. Correlations that make electrons heavier are left out."], "values": {"plasma_frequency_eV": 2.55, "rms_fermi_velocity_1e5_m_per_s": 3.27, "resistivity_times_mean_free_path_1e-16_ohm_m2": 25.7}, "structure": {"cell": {"a": 7.525}, "sites": [["Sr", "6b", 0, 0.5, 0.5], ["Ni", "8c", 0.1208, 0.1208, 0.1208], ["Ga", "8c", 0.3056, 0.3056, 0.3056]], "relaxed_in": "r²SCAN", "starting_structure": "a calculated one from the Open Quantum Materials Database"}, "ground_state": {"method": "r²SCAN", "program": "dft", "energy_above_hull_meV_per_atom": 13, "magnetic_order": "none"}, "notes_on_the_results": {"notes": ["On their own k-mesh, these sums have 0.45 states per eV and atom at the Fermi level."]}, "run_times": {"this_property": ["r²SCAN single point with band energies, 2 runs (11 atoms, 6×6×6 k-mesh): 15 s (bands at 20 k-points) and 26 s (bands at 47 k-points) on 4 vCPUs (AMD EPYC).", "r²SCAN single point with band energies, 5 runs (11 atoms, 6×6×6 k-mesh): from 12 s (bands at 104 k-points) to 37 s (bands at 320 k-points) on 16 vCPUs (AMD EPYC), summing to 2.5 min.", "BoltzTraP2, band interpolation and Boltzmann transport, 4 runs (11 atoms, 5 bands): from 3 s (20 irreducible k-points) to 5 s (256 irreducible k-points) on 4 vCPUs (AMD EPYC), summing to 15 s.", "Together these used 43 vCPU-minutes."]}}